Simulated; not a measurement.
{"series": "H₂ molecules in amorphous In–Ga–Zn oxide (In:Ga:Zn = 1:3:6)", "what_changes": "the site", "about": "These values are gathered from the members' own records, and the series may have further members that aren't given here. A pair of members is compared in the methods that have both. The methods disagree on it if two put it in opposite orders, each by more than any stated margin, and it's otherwise too close to tell if one is within that margin. Signs are counted likewise. A percentage is null where the mean size is within the margin. Agreement between methods doesn't show that they're right.", "quantities": [{"quantity": "the formation energy at charge 0, where H₂ stays whole, in eV", "methods_and_checks": ["Plane-wave PAW DFT, in periodic amorphous cells of about 72 metal atoms that a learned potential quenched and r²SCAN relaxed. r²SCAN found the structures, and the hybrids are single points there. DD-PBE0 has 1/ε∞ of exact exchange, and HISS is a double range-separated hybrid. \"HSE06, relaxed\" is no single point, but has each structure converged again in HSE06. At each charge DFT relaxed starting structures about the site, and for a full shell that stayed there a learned potential proposed more. The lowest form at the site was taken, which needn't be the lowest in the cell. Where hops were searched, it then settled, step by step, into any lower minimum that it reaches with its electrons kept, either over less than 0.2 eV or, if that minimum is no hop away, by a way no higher than its lowest hop. Values are for the settled form unless they say otherwise. Only intact H₂ was searched, and a split pair may lie lower. Its turning is treated as a harmonic vibration, which is crude in a wide void. A formation energy has the Fermi level at the conduction edge, counts O from ½O₂ and H from ½H₂ at rest, and has Kumagai and Oba's correction for a charge's images. A level (q/q′) is the Fermi level at which those charges tie. Levels are counted from the same method's conduction edge in the perfect cell, with its atoms at rest, so a negative one is in the gap and a positive one in the band. A site that has no such form, as one that traps nothing, has no value. From each method's conduction edge, 29 levels lay on average 0.57 eV higher in r²SCAN than in the RPA with G₀W₀'s edge, and 0.40 higher in HSE06 (19 and 14% of G₀W₀'s gap). DD-PBE0's and HISS's differed from the RPA's by 2 and 5% of it (root mean squares), though their gaps are 17% wider. In a larger sample r²SCAN's offset from the RPA was about 60% greater in Ga₂O₃ than in In-rich films, and HSE06's 35% (from seven and eight levels), so both probably understate a fall in levels with Ga. Shallow forms may ionise in a larger cell, and are commonest in films with little Ga. We found no measured energy of H₂ in such a film, so that is unchecked. In crystalline ZnO, r²SCAN's harmonic H–H stretch was 1.4% under the one that measured lines imply."], "members": [{"member": "cell 1, site 87", "r²SCAN": 0.09, "HSE06": 0.21, "DD-PBE0": 0.19, "HISS": 0.15, "HSE06, relaxed": 0.21}, {"member": "cell 2, site 152", "r²SCAN": 0.03, "HSE06": 0.14, "DD-PBE0": 0.12, "HISS": 0.07, "HSE06, relaxed": 0.14}, {"member": "cell 3, site 89", "r²SCAN": -0.04, "HSE06": 0.06, "DD-PBE0": 0.05, "HISS": 0.01, "HSE06, relaxed": 0.06}, {"member": "cell 4, site 123", "r²SCAN": -0.1, "HSE06": -0.03, "DD-PBE0": -0.03, "HISS": -0.07, "HSE06, relaxed": -0.03}, {"member": "cell 6, site 107", "r²SCAN": 0.15, "HSE06": 0.25, "DD-PBE0": 0.23, "HISS": 0.18, "HSE06, relaxed": 0.25}, {"member": "cell 7, site 131", "r²SCAN": 0.0, "HSE06": 0.09, "DD-PBE0": 0.08, "HISS": 0.04, "HSE06, relaxed": 0.09}, {"member": "cell 8, site 103", "r²SCAN": 0.15, "HSE06": 0.28, "DD-PBE0": 0.26, "HISS": 0.23, "HSE06, relaxed": 0.28}], "agreement": {"margin": 0.05, "all methods": {"on_each_member's_sign": {"agree": 3, "disagree": 0, "too_close_to_tell": 4}, "on_each_pair's_order": {"agree": 17, "disagree": 0, "too_close_to_tell": 4}}, "HSE06 against r²SCAN": {"on_each_member's_sign": {"agree": 3, "disagree": 0, "too_close_to_tell": 4}, "on_each_pair's_order": {"agree": 17, "disagree": 0, "too_close_to_tell": 4}, "mean_difference": 0.103, "mean_absolute_difference_as_percent_of_the_mean_size": 128.6, "mean_absolute_difference_in_changes_between_members_as_percent_of_their_mean_size": 20.5}, "DD-PBE0 against r²SCAN": {"on_each_member's_sign": {"agree": 3, "disagree": 0, "too_close_to_tell": 4}, "on_each_pair's_order": {"agree": 17, "disagree": 0, "too_close_to_tell": 4}, "mean_difference": 0.0886, "mean_absolute_difference_as_percent_of_the_mean_size": 110.7, "mean_absolute_difference_in_changes_between_members_as_percent_of_their_mean_size": 13.9}, "HISS against r²SCAN": {"on_each_member's_sign": {"agree": 4, "disagree": 0, "too_close_to_tell": 3}, "on_each_pair's_order": {"agree": 17, "disagree": 0, "too_close_to_tell": 4}, "mean_difference": 0.0471, "mean_absolute_difference_as_percent_of_the_mean_size": 58.9, "mean_absolute_difference_in_changes_between_members_as_percent_of_their_mean_size": 18.0}, "HSE06, relaxed against r²SCAN": {"on_each_member's_sign": {"agree": 3, "disagree": 0, "too_close_to_tell": 4}, "on_each_pair's_order": {"agree": 17, "disagree": 0, "too_close_to_tell": 4}, "mean_difference": 0.103, "mean_absolute_difference_as_percent_of_the_mean_size": 128.6, "mean_absolute_difference_in_changes_between_members_as_percent_of_their_mean_size": 20.5}}}, {"quantity": "the barrier of the lowest hop found at charge 0 (from H₂ to one H on metal and a hydroxyl), in eV", "methods_and_checks": ["Plane-wave PAW DFT, in periodic amorphous cells of about 72 metal atoms that a learned potential quenched and r²SCAN relaxed. r²SCAN found the structures, and the hybrids are single points there. DD-PBE0 has 1/ε∞ of exact exchange, and HISS is a double range-separated hybrid. \"HSE06, relaxed\" is no single point, but has each structure converged again in HSE06. At each charge DFT relaxed starting structures about the site, and for a full shell that stayed there a learned potential proposed more. The lowest form at the site was taken, which needn't be the lowest in the cell. Where hops were searched, it then settled, step by step, into any lower minimum that it reaches with its electrons kept, either over less than 0.2 eV or, if that minimum is no hop away, by a way no higher than its lowest hop. Values are for the settled form unless they say otherwise. Only intact H₂ was searched, and a split pair may lie lower. Its turning is treated as a harmonic vibration, which is crude in a wide void. A hop moves an O or H by over 1.5 Å to another site, or changes what an H is bonded to. It keeps any trapped electrons at every minimum and saddle on its way, and in r²SCAN has a barrier back of at least 0.15 eV. Its barrier is r²SCAN's highest saddle over the start, with no zero-point energy or correction for images. Where it has several, those within 0.1 eV of that one were tested too, and some lower ones, as where its prefactor is large. Its rate adds the waiting time over any of them that lengthens the wait by a quarter or more in some method. An untested one may still be the slowest. A rate is along that one way, and counts no time in any minimum but the start. A hop's end may fall further. A single hop may be undone, so these aren't the activation energies of diffusion. A hop is a site's lowest of its sort in r²SCAN, even where the defect would sooner ionise. A site has no value where none of that sort was converged, and may have none where its search suggests a lower one, so those that have one needn't be typical. Nor has it one in a method in which the hop is shallow, with a filled level at its start or a counted saddle over the conduction edge or within 0.3 eV of it. Against the RPA at the same structures, 36 barriers of defects with H were on average 12% lower in r²SCAN, and 7 to 8% in HSE06 and DD-PBE0, while HISS's scattered by 12%. For 24 of bare vacancies, the root mean square difference was 5% in HSE06 and DD-PBE0, 10% in r²SCAN and 14% in HISS. Converged again in cells eight times as large, in r²SCAN at the lower cutoff, 61 barriers moved by 0.10 eV (root mean square; 12% of their mean), and most where the defect rearranges the film widely. Nine more had saddles whose filled level lay over r²SCAN's conduction edge or within 0.3 eV of it, and at least four of those ionised. Even with their electrons kept at the defect, the nine fell by 25% on average (17% in HSE06 at those structures), and two by over 75%. We found no measured barrier or rate that is known to be this defect's, so these values are unchecked. Models of films' anneals and transistors' drift that were built on like calculations have missed their tests against measurements."], "members": [{"member": "cell 1, site 87", "r²SCAN": 0.52, "HSE06": 0.54, "DD-PBE0": 0.56, "HISS": 0.63, "HSE06, relaxed": 0.54}, {"member": "cell 2, site 152", "r²SCAN": 0.34, "HSE06": 0.34, "DD-PBE0": 0.36, "HISS": 0.44, "HSE06, relaxed": 0.34}, {"member": "cell 3, site 89", "r²SCAN": 0.56, "HSE06": 0.61, "DD-PBE0": 0.64, "HISS": 0.73, "HSE06, relaxed": 0.61}, {"member": "cell 4, site 123", "r²SCAN": 0.27, "HSE06": 0.23, "DD-PBE0": 0.23, "HISS": 0.24, "HSE06, relaxed": 0.26}, {"member": "cell 6, site 107", "r²SCAN": 0.25, "HSE06": 0.25, "DD-PBE0": 0.26, "HISS": 0.29, "HSE06, relaxed": 0.25}, {"member": "cell 7, site 131", "r²SCAN": 0.5, "HSE06": 0.51, "DD-PBE0": 0.5, "HISS": 0.51, "HSE06, relaxed": 0.51}, {"member": "cell 8, site 103", "r²SCAN": 1.07, "HSE06": 1.08, "DD-PBE0": 1.1, "HISS": 1.24, "HSE06, relaxed": 1.08}], "agreement": {"margin": 0.05, "all methods": {"on_each_member's_sign": {"agree": 7, "disagree": 0}, "on_each_pair's_order": {"agree": 18, "disagree": 0, "too_close_to_tell": 3}}, "HSE06 against r²SCAN": {"on_each_member's_sign": {"agree": 7, "disagree": 0}, "on_each_pair's_order": {"agree": 18, "disagree": 0, "too_close_to_tell": 3}, "mean_difference": 0.00714, "mean_absolute_difference_as_percent_of_the_mean_size": 3.7, "mean_absolute_difference_in_changes_between_members_as_percent_of_their_mean_size": 9.9}, "DD-PBE0 against r²SCAN": {"on_each_member's_sign": {"agree": 7, "disagree": 0}, "on_each_pair's_order": {"agree": 18, "disagree": 0, "too_close_to_tell": 3}, "mean_difference": 0.02, "mean_absolute_difference_as_percent_of_the_mean_size": 6.3, "mean_absolute_difference_in_changes_between_members_as_percent_of_their_mean_size": 14.3}, "HISS against r²SCAN": {"on_each_member's_sign": {"agree": 7, "disagree": 0}, "on_each_pair's_order": {"agree": 18, "disagree": 0, "too_close_to_tell": 3}, "mean_difference": 0.0814, "mean_absolute_difference_as_percent_of_the_mean_size": 17.9, "mean_absolute_difference_in_changes_between_members_as_percent_of_their_mean_size": 30.7}, "HSE06, relaxed against r²SCAN": {"on_each_member's_sign": {"agree": 7, "disagree": 0}, "on_each_pair's_order": {"agree": 18, "disagree": 0, "too_close_to_tell": 3}, "mean_difference": 0.0114, "mean_absolute_difference_as_percent_of_the_mean_size": 2.8, "mean_absolute_difference_in_changes_between_members_as_percent_of_their_mean_size": 7.1}}}, {"quantity": "the barrier of the lowest hop found at charge 0 (H₂ moves to another place), in eV", "methods_and_checks": ["Plane-wave PAW DFT, in periodic amorphous cells of about 72 metal atoms that a learned potential quenched and r²SCAN relaxed. r²SCAN found the structures, and the hybrids are single points there. DD-PBE0 has 1/ε∞ of exact exchange, and HISS is a double range-separated hybrid. \"HSE06, relaxed\" is no single point, but has each structure converged again in HSE06. At each charge DFT relaxed starting structures about the site, and for a full shell that stayed there a learned potential proposed more. The lowest form at the site was taken, which needn't be the lowest in the cell. Where hops were searched, it then settled, step by step, into any lower minimum that it reaches with its electrons kept, either over less than 0.2 eV or, if that minimum is no hop away, by a way no higher than its lowest hop. Values are for the settled form unless they say otherwise. Only intact H₂ was searched, and a split pair may lie lower. Its turning is treated as a harmonic vibration, which is crude in a wide void. A hop moves an O or H by over 1.5 Å to another site, or changes what an H is bonded to. It keeps any trapped electrons at every minimum and saddle on its way, and in r²SCAN has a barrier back of at least 0.15 eV. Its barrier is r²SCAN's highest saddle over the start, with no zero-point energy or correction for images. Where it has several, those within 0.1 eV of that one were tested too, and some lower ones, as where its prefactor is large. Its rate adds the waiting time over any of them that lengthens the wait by a quarter or more in some method. An untested one may still be the slowest. A rate is along that one way, and counts no time in any minimum but the start. A hop's end may fall further. A single hop may be undone, so these aren't the activation energies of diffusion. A hop is a site's lowest of its sort in r²SCAN, even where the defect would sooner ionise. A site has no value where none of that sort was converged, and may have none where its search suggests a lower one, so those that have one needn't be typical. Nor has it one in a method in which the hop is shallow, with a filled level at its start or a counted saddle over the conduction edge or within 0.3 eV of it. Against the RPA at the same structures, 36 barriers of defects with H were on average 12% lower in r²SCAN, and 7 to 8% in HSE06 and DD-PBE0, while HISS's scattered by 12%. For 24 of bare vacancies, the root mean square difference was 5% in HSE06 and DD-PBE0, 10% in r²SCAN and 14% in HISS. Converged again in cells eight times as large, in r²SCAN at the lower cutoff, 61 barriers moved by 0.10 eV (root mean square; 12% of their mean), and most where the defect rearranges the film widely. Nine more had saddles whose filled level lay over r²SCAN's conduction edge or within 0.3 eV of it, and at least four of those ionised. Even with their electrons kept at the defect, the nine fell by 25% on average (17% in HSE06 at those structures), and two by over 75%. We found no measured barrier or rate that is known to be this defect's, so these values are unchecked. Models of films' anneals and transistors' drift that were built on like calculations have missed their tests against measurements."], "members": [{"member": "cell 1, site 87", "r²SCAN": 0.6, "HSE06": 0.57, "DD-PBE0": 0.56, "HISS": 0.56, "HSE06, relaxed": 0.57}, {"member": "cell 2, site 152", "r²SCAN": 1.7, "HSE06": 1.68, "DD-PBE0": 1.7, "HISS": 1.79, "HSE06, relaxed": 1.68}, {"member": "cell 3, site 89", "r²SCAN": 0.92, "HSE06": 0.92, "DD-PBE0": 0.92, "HISS": 0.98, "HSE06, relaxed": 0.92}, {"member": "cell 4, site 123", "r²SCAN": 1.0, "HSE06": 1.03, "DD-PBE0": 1.01, "HISS": 1.01, "HSE06, relaxed": 1.05}, {"member": "cell 6, site 107", "r²SCAN": 1.08, "HSE06": 1.11, "DD-PBE0": 1.12, "HISS": 1.17, "HSE06, relaxed": 1.1}, {"member": "cell 7, site 131", "r²SCAN": 0.61, "HSE06": 0.64, "DD-PBE0": 0.64, "HISS": 0.64, "HSE06, relaxed": 0.64}, {"member": "cell 8, site 103", "r²SCAN": 0.8, "HSE06": 0.79, "DD-PBE0": 0.78, "HISS": 0.79, "HSE06, relaxed": 0.78}], "agreement": {"margin": 0.05, "all methods": {"on_each_member's_sign": {"agree": 7, "disagree": 0}, "on_each_pair's_order": {"agree": 18, "disagree": 0, "too_close_to_tell": 3}}, "HSE06 against r²SCAN": {"on_each_member's_sign": {"agree": 7, "disagree": 0}, "on_each_pair's_order": {"agree": 20, "disagree": 0, "too_close_to_tell": 1}, "mean_difference": 0.00429, "mean_absolute_difference_as_percent_of_the_mean_size": 2.2, "mean_absolute_difference_in_changes_between_members_as_percent_of_their_mean_size": 7.2}, "DD-PBE0 against r²SCAN": {"on_each_member's_sign": {"agree": 7, "disagree": 0}, "on_each_pair's_order": {"agree": 20, "disagree": 0, "too_close_to_tell": 1}, "mean_difference": 0.00286, "mean_absolute_difference_as_percent_of_the_mean_size": 2.1, "mean_absolute_difference_in_changes_between_members_as_percent_of_their_mean_size": 7.9}, "HISS against r²SCAN": {"on_each_member's_sign": {"agree": 7, "disagree": 0}, "on_each_pair's_order": {"agree": 19, "disagree": 0, "too_close_to_tell": 2}, "mean_difference": 0.0329, "mean_absolute_difference_as_percent_of_the_mean_size": 4.9, "mean_absolute_difference_in_changes_between_members_as_percent_of_their_mean_size": 14.4}, "HSE06, relaxed against r²SCAN": {"on_each_member's_sign": {"agree": 7, "disagree": 0}, "on_each_pair's_order": {"agree": 19, "disagree": 0, "too_close_to_tell": 2}, "mean_difference": 0.00429, "mean_absolute_difference_as_percent_of_the_mean_size": 2.5, "mean_absolute_difference_in_changes_between_members_as_percent_of_their_mean_size": 8.6}}}]}